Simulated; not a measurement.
{"material": "amorphous Si₅₆La₂₇Al₁₇ oxide", "family": "silicate, aluminate and oxynitride glasses", "design": {"Al": 17, "Mg": 0, "Sr": 0, "La": 27, "Y": 0, "Sc": 0, "Ta": 0, "Ti": 0, "nitrogen": 0}, "nominal_atomic_percent": {"Si": 20.14, "La": 9.71, "Al": 6.12, "O": 64.03}, "method": "A learned potential (a NEP fitted to r²SCAN) cooled 16 melts of about 401 atoms from 3760 K at 7 K/ps in LAMMPS. Anions were kept from pairing in the melts, and any percentage of N in the name is of the anions. The densities and neighbours are the potential's, at 300 K, over the 16 that stayed amorphous. The mean coordination counts the anions around a cation, which lie within 2.4 Å of Al, 3.2 Å of La and 2.1 Å of Si. The neighbours are counted in the same way. The rest are means over small cells, which the potential quenched faster. r²SCAN in the DFT code relaxed the atoms without spin, in a cell whose volume the potential had set, and HSE06 was run on the result. A gap lies between a cell's highest filled and lowest empty levels at Γ, so tail and defect states count. The formation energy is from the elements' crystals and O₂ and N₂ molecules, with no correction. The quench is many orders of magnitude faster than any real melt's, and the glass has no hydrogen or pores, so a deposited film may be denser or lighter. This composition may crystallise or unmix when it is really melted.", "check_against_measurements": {"summary": "This method's density was compared with 56 measurements on bulk silicate, aluminate and oxynitride glasses, of which 23 were new after the potential's last refit. It was 4% low on average and 11% low at worst, in the only glass with Ta, and a change between two glasses was off by 3.7% (root mean square). Only one glass had Ti, and every one with nitrogen also had Mg, Sr, Sc, Y or La. The number density is the same quantity over the known mean mass, so it has the same errors. No deposited film was compared, and nor was any gap, formation energy or coordination number.", "properties": {"density": {"bar": "met", "least_change_taken_as_resolved": "8%"}, "number density": {"bar": "met", "least_change_taken_as_resolved": "8%"}}}, "density_g_per_cm3": {"mean": 3.548, "standard_error": 0.018}, "atoms_per_nm3": {"mean": 68.843, "standard_error": 0.317}, "mean_coordination": {"mean": 4.844, "standard_error": 0.012}, "formation_energy_ev_per_atom": {"mean": -3.176, "standard_error": 0.006}, "r2scan_gap_ev": {"mean": 4.161, "standard_error": 0.087}, "hse06_gap_ev": {"mean": 5.486, "standard_error": 0.114}, "each_glass_density_g_per_cm3": [3.567, 3.471, 3.521, 3.644, 3.581, 3.604, 3.559, 3.426, 3.64, 3.572, 3.439, 3.554, 3.572, 3.486, 3.491, 3.648], "neighbours": {"Al": {"O": {"number": 4.107, "distance_angstrom": 1.776}}, "La": {"O": {"number": 7.055, "distance_angstrom": 2.579}}, "Si": {"O": {"number": 4.003, "distance_angstrom": 1.632}}}, "small_cells": {"asked": 6, "relaxed": 6, "with_hse06": 6, "whose_relaxation_ended_early": 0, "with_crystalline_order": 0}, "run_times": ["a learned potential's quench at 7 K/ps in LAMMPS, 4 melts to a run, 4 runs (403 atoms): 3,891 to 4,609 s each on 4 vCPUs (AMD EPYC).", "a learned potential's quench of 6 small cells in LAMMPS (78 atoms): 191 s on 4 vCPUs (AMD EPYC).", "r²SCAN relaxation, 6 runs (78 to 83 atoms): 29 to 55 s each on 16 vCPUs (AMD EPYC, Intel Xeon).", "r²SCAN single point, 6 runs (78 to 83 atoms): 7 to 20 s each on 16 vCPUs (AMD EPYC, Intel Xeon).", "HSE06 single point, 6 runs (78 to 83 atoms): 13 to 32 s each on 16 vCPUs (AMD EPYC, Intel Xeon)."]}